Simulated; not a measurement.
{"formula": "Rb3Sm2AcTe6", "space_group": "C2/m", "property": "refractive index and optical absorption", "method": {"name": "r²SCAN+rVV10 by independent particles, moved to HSE06's gap, without excitons, local fields, phonons or spin–orbit coupling", "program": "our DFT code", "known_error": "We have no test with 4f electrons held in the core, and in our tests on 54 other crystals with direct gaps over 1.2 eV, it missed the refractive index measured below the gap by 3% on average."}, "notes": ["If p, d or f levels of Te form a band edge, spin–orbit coupling mixes them, which can brighten a weak or forbidden transition, though not one that parity forbids, and can shrink the spread between polarisations. The 4f electrons of Sm are held in the core, so every transition from or to them is missing, and the real crystal can absorb light below these onsets.", "The onsets share the error of HSE06's gap. In our tests on six semiconductors with 4f electrons in the core, HSE06's gap was narrower than the measured one, mostly an edge of absorption, by 0.35 eV on average and by up to 0.6.", "Coordinates of k are in the reciprocal axes of the conventional cell.", "The remaining notes are on the crystal's structure and ground state.", "Sm is calculated as trivalent, with its 4f electrons held in the core, so their moment and levels are left out. Its PAW file is pslibrary's, regenerated with an added f projector that was set by agreement with VASP.", "Sm's empty 4f level may really lie below the conduction band, and narrow the gap.", "The gap in r²SCAN+rVV10 is typically 20 to 30% too narrow, by our tests.", "With spin–orbit coupling a gap in r²SCAN+rVV10 is usually too narrow, so it needn't be nearer the real one than the gap without.", "The ground state's values with spin–orbit coupling are our DFT code's without it, plus the changes that VASP finds in r²SCAN, since our DFT code can't add it with our PAW files that hold 4f electrons in the core."], "caution": "Some of these results are doubtful; see the notes after them.", "values": {"refractive_index_at_long_wavelengths": 2.42, "electronic_permittivity": 5.86, "refractive_index_at_589_nm": 2.69, "refractive_index_at_589_nm_by_polarisation": {"perpendicular to the ab plane": 2.53, "along b": 2.77, "along a": 2.77}, "birefringence_at_long_wavelengths": 0.141, "birefringence_at_589_nm": 0.246, "abbe_number": null, "onset_of_direct_absorption_at_1_per_μm_eV": 2.74, "onset_above_band_gap_eV": 0.61, "onset_of_direct_absorption_at_10_per_μm_eV": 2.9, "direct_absorption_at_589_nm_per_μm": 0, "efficiency_of_an_ideal_solar_cell_0.5_μm_thick_by_direct_absorption_percent": 6.2}, "structure": {"cell": {"a": 8.063, "b": 13.967, "c": 8.864, "beta": 107.69}, "sites": [["Rb", "2a", 0, 0, 0], ["Rb", "4g", 0, 0.3373, 0], ["Sm", "4h", 0, 0.1672, 0.5], ["Ac", "2d", 0, 0.5, 0.5], ["Te", "4i", 0.2217, 0, 0.7079], ["Te", "8j", 0.2438, 0.3263, 0.7095]], "relaxed_in": "r²SCAN+rVV10", "starting_structure": "a calculated one from the Alexandria database"}, "ground_state": {"method": "r²SCAN+rVV10", "program": "our DFT code", "energy_above_hull_meV_per_atom": 7, "magnetic_order_without_4f_moments": "none"}, "notes_on_the_results": {"notes": ["Every transition is moved up by 0.40 eV, which makes the least direct gap 2.60 eV, as in HSE06. The band gap in HSE06 is 2.13 eV, and without phonons nothing is absorbed between the two.", "The transition across r²SCAN+rVV10's least direct gap, at a point near k = (0.03, 0.89, −0.03), is weak: its Kane energy 2|p|²/m is 0.01 eV, as a mean over polarisations. The first transition at that point whose mean Kane energy is 1 eV or more lies 0.24 eV higher.", "Some polarisation reaches 1 per μm at 2.73 eV, and at 2.86 eV all of them do, a spread of 0.13 eV. The first polarisation lies at 4° from a and the last nearly perpendicular to the ab plane, 84° apart.", "Up to 10 eV, the mean ε₂, smoothed by 0.1 eV, has peaks of 9.7 at 3.3 eV and 8.8 at 5.4 eV.", "The mean index rises by 0.3349 from 656 to 486 nm, for an Abbe number of 5.1, which doesn't count, since the crystal absorbs at or near those wavelengths.", "Sunlight (AM1.5G) offers 11.8 mA/cm² above the band gap of 2.13 eV, of which a film 500 nm thick on a mirror, with no reflection at its front, absorbs 3.7 by direct transitions. With only the radiative loss of a perfect absorber with that gap, a film's efficiency would be 6.2%. With so indirect a gap a real film also absorbs with a phonon's help, as silicon does, and could be far more efficient.", "Spin–orbit coupling, which is left out, narrows the least direct gap by an estimated 0.13 eV, and may move the onsets by as much.", "The remaining notes are on the crystal's structure and ground state.", "The ground state's band edges weren't searched for again with spin–orbit coupling, so its gap with that may be too wide."]}, "run_times": {"this_property": ["Our DFT code, HSE06 single point with band energies (12 atoms, 3×3×3 k-mesh, bands at 7 k-points): 15 min on 32 vCPUs (Intel Xeon).", "Our DFT code, r²SCAN+rVV10 single point with independent-particle optics, 2 runs (12 atoms, 36 k-points): 73 s (1 k-point for the optics, 49 empty bands) and 19 min (102 empty bands, k·p interpolation between the k-points) on 4 vCPUs (Intel Xeon).", "Together these used 9.2 vCPU-hours."]}}